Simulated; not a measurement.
{"formula": "K3SbS4", "space_group": "Cmc2_1", "property": "relaxed structure and ground state", "method": {"name": "HSEsol", "program": "dft", "in_general": "The crystal is relaxed with density functional theory in a plane-wave PAW code, using HSEsol, a hybrid of PBEsol with a quarter of exact exchange at short range, with spin. DFT starts from a learned potential's guess (PET-MAD or PET-OMat) where that lies near the starting structure, and from the starting structure too where the guess goes far. A few collinear magnetic orders are tried wherever a moment survives, and the relaxation keeps the starting symmetry unless such an order lowers it. All this is at 0 K, for perfectly ordered crystals, without zero-point energy, spin–orbit coupling, a Hubbard U or long-range dispersion forces. Here r²SCAN relaxes each crystal first and searches its magnetic orders. HSEsol then relaxes it again on a coarser k-mesh, and its energy is corrected to the usual mesh by the change that r²SCAN shows between the two. In HSE06, where we tested it, that leaves an error of about 2 meV per atom in an insulator, and up to 20 in a metal. Where both functionals give a crystal no moments and a gap of over 0.15 eV, and r²SCAN shows that the coarser mesh displaces its structure, that is corrected in the same way.", "caveats": ["HSEsol keeps HSE06's screening length, which HSE06's authors chose partly by its agreement with 13 solids' measured band gaps, and this crystal may have been among them."]}, "values": {"volume_Å3_per_atom": 28.65, "density_g_per_cm3": 2.66, "formation_energy_eV_per_atom": -0.99, "band_gap_eV": 3.43, "least_direct_gap_eV": 3.43, "magnetic_order": "none"}, "structure": {"cell": {"a": 10.621, "b": 11.283, "c": 7.65}, "sites": [["K", "4a", 0, 0.198, 0], ["K", "8b", 0.2209, 0.4656, 0.0077], ["Sb", "4a", 0, 0.2572, 0.5013], ["S", "4a", 0, 0.0734, 0.3612], ["S", "4a", 0, 0.4087, 0.2936], ["S", "8b", 0.1788, 0.2733, 0.6758]], "relaxed_in": "HSEsol", "starting_structure": "a measured one from the Crystallography Open Database", "before_relaxation": {"space_group": "Cmc2_1", "cell": {"a": 10.712, "b": 11.289, "c": 7.705}, "sites": [["K", "4a", 0, 0.2007, 0], ["K", "8b", 0.2232, 0.4699, 0.0078], ["Sb", "4a", 0, 0.2547, 0.4996], ["S", "4a", 0, 0.071, 0.3553], ["S", "4a", 0, 0.4091, 0.2957], ["S", "8b", 0.1778, 0.2692, 0.6748]]}}, "measured": ["Measured at an unlisted temperature: a = 10.712 Å, b = 11.289 Å and c = 7.705 Å (Bensch and Dürichen, Zeitschrift für Kristallographie - New Crystal Structures 212, 95, 1997; COD 8103946). The relaxed volume is 1.6% smaller. In the measured cell, the relaxed fractional coordinates put every atom within 0.06 Å of its measured place."], "notes_on_the_results": {"notes": ["Relaxed K₃SbS₄: space group Cmc2_1, 16 atoms in the primitive cell, 28.65 Å³ per atom, 2.66 g/cm³", "Neighbours: K1 has 7 S (5 at 3.10 to 3.27 and 2 at 3.68 Å). K2 has 6 S at 3.17 to 3.37 Å. Sb has 4 S at 2.33 Å [SbS₄ tetrahedron]. S1 has 1 Sb at 2.33 Å and 4 K (1 at 3.10, 2 at 3.20 and 1 at 3.24 Å). S2 has 1 Sb at 2.33 Å and 5 K (2 at 3.19 and 3 at 3.27 Å). S3 has 1 Sb at 2.33 Å and 5 K at 3.17 to 3.68 Å. The shortest K–K distance is 3.82 Å and K–Sb 3.87 Å.", "Formation energy: −0.990 eV per atom, from bcc K (space group Im-3m), rhombohedral Sb (space group R-3m) and orthorhombic S₈ (space group Fddd).", "Magnetism: no moments.", "r²SCAN had relaxed the crystal to 29.45 Å³ per atom.", "Band gap (HSEsol): 3.43 eV, direct, at Γ. On this structure r²SCAN's gap is 2.84 eV, and direct."]}, "run_times": {"this_calculation": ["r²SCAN single point, 4 runs (16 atoms): from 8 s (3×3×3 k-mesh) to 18 s (96 k-points) on 4 vCPUs (AMD EPYC), summing to 60 s.", "r²SCAN relaxation (16 atoms, 3×3×3 k-mesh, 5 steps): 15 s on 16 vCPUs (AMD EPYC).", "HSEsol relaxation (16 atoms, 3×3×3 k-mesh, 4 steps): 5.8 min on 16 vCPUs (AMD EPYC).", "r²SCAN single point with band energies (16 atoms, 3×3×3 k-mesh, bands at 33 k-points): 9 s on 16 vCPUs (Intel Xeon).", "r²SCAN single point with band energies (16 atoms, 3×3×3 k-mesh, bands at 4 k-points): 9 s on 4 vCPUs (AMD EPYC).", "HSEsol single point with band energies (16 atoms, 3×3×3 k-mesh, bands at 1 k-point): 2.1 min on 16 vCPUs (Intel Xeon).", "Together these used 2.3 vCPU-hours."]}}